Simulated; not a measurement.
{"formula": "Zn2Mn3O8", "space_group": "P6_3mc", "property": "electric field gradients and quadrupole couplings", "method": {"name": "r²SCAN+U (U = 1.7 eV on Mn)", "program": "dft", "known_error": "In our tests on 74 crystals, none a known magnet or with a U, 83 quadrupole couplings lay typically 10% from the measured ones, but small ones can be far off, and in four salts with nearly degenerate d orbitals Fe's Mössbauer splittings were mostly 1.6 to 3 times too large."}, "notes": ["The gradients are for atoms at rest. Vzz is the tensor's principal value of largest size. A coupling is the size of eQVzz/h, for the isotope's tabulated quadrupole moment Q (Stone, IAEA, INDC(NDS)-0833, 2021). A site's number counts its element's sites in the structure's order.", "The gradients are those of the magnetic state, whose order, uneven filling of the orbitals or slight distortion can give a site a gradient or an asymmetry that the structure's symmetry forbids. Where it makes a site's atoms differ, the largest is given. An NQR line leaves out the hyperfine field of that order, which would split it.", "The remaining notes are on the crystal's structure and ground state.", "In our tests on oxides, the gap in r²SCAN with a U missed measured ones by 0.5 eV on average, and was about as often too wide as too narrow.", "r²SCAN+U can choose the wrong magnetic order, or give one to a crystal that really has none."], "caution": "The crystal's structure or ground state is in some doubt; see the notes after the results.", "values": {"sites": {"Zn1": {"Vzz_1e21_V_per_m2": 4.28, "asymmetry": 0.0, "isotope": "67Zn", "quadrupole_coupling_size_MHz": 12.6, "highest_NQR_line_MHz": 3.79}, "Zn2": {"Vzz_1e21_V_per_m2": -1.6, "asymmetry": 0.0, "isotope": "67Zn", "quadrupole_coupling_size_MHz": 4.72, "highest_NQR_line_MHz": 1.42}, "Mn": {"Vzz_1e21_V_per_m2": 5.44, "asymmetry": 0.1, "Vzz_axis": "at 87° to its shortest bond (to O)", "isotope": "55Mn", "quadrupole_coupling_size_MHz": 43.4, "highest_NQR_line_MHz": 13.0}, "O1": {"Vzz_1e21_V_per_m2": -3.54, "asymmetry": 0.0, "isotope": "17O", "quadrupole_coupling_size_MHz": 2.19, "highest_NQR_line_MHz": 0.658}, "O2": {"Vzz_1e21_V_per_m2": -0.27, "asymmetry": 0.0, "isotope": "17O", "quadrupole_coupling_size_MHz": 0.169, "highest_NQR_line_MHz": 0.051}, "O3": {"Vzz_1e21_V_per_m2": -10.5, "asymmetry": 0.03, "isotope": "17O", "quadrupole_coupling_size_MHz": 6.49, "highest_NQR_line_MHz": 1.95}, "O4": {"Vzz_1e21_V_per_m2": -5.66, "asymmetry": 0.04, "isotope": "17O", "quadrupole_coupling_size_MHz": 3.5, "highest_NQR_line_MHz": 1.05}}}, "structure": {"cell": {"a": 5.756, "c": 9.234}, "sites": [["Zn", "2b", "1/3", "2/3", 0], ["Zn", "2b", "1/3", "2/3", 0.3861], ["Mn", "6c", 0.1636, 0.8364, 0.6742], ["O", "2a", 0, 0, 0.0688], ["O", "2b", "1/3", "2/3", 0.7821], ["O", "6c", 0.158, 0.842, 0.2768], ["O", "6c", 0.482, 0.518, 0.5561]], "relaxed_in": "r²SCAN+U (U = 1.7 eV on Mn)", "starting_structure": "a calculated one from the Materials Project"}, "ground_state": {"method": "r²SCAN+U", "program": "dft", "energy_above_hull_meV_per_atom": 14, "magnetic_order": "ferromagnetic"}, "notes_on_the_results": {"notes": ["Among the atoms of Mn, Vzz lies along 6 different directions.", "By Löwdin's projections, Mn's d orbitals hold 4.97 electrons, and dxy + dx²−y² − (dxz + dyz)/2 − dz² is +0.09, with z along the axis of Vzz. These counts move charge from anions to cations, so they compare only between sites with like neighbours, and to about 0.03 electron. A positive imbalance makes Vzz more positive, but uneven p orbitals, which aren't counted, often outweigh it.", "The remaining notes are on the crystal's structure and ground state.", "The crystal lies 14 meV per atom above another structure of this formula, one built by analogy with a form of Co₂Mn₃O₈, in space group Pmn2_1."]}, "run_times": {"this_property": ["r²SCAN+U single point with electric field gradients (26 atoms, 196 k-points, spin-polarised): 38 s on 16 vCPUs (AMD EPYC).", "r²SCAN+U single point (26 atoms, 196 k-points, spin-polarised): 42 s on 16 vCPUs (AMD EPYC).", "Together these used 21 vCPU-minutes."]}}